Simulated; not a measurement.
{"formula": "Pd3Tl", "space_group": "I4/mmm", "property": "orbital make-up of the electronic states", "method": {"name": "r²SCAN, with Löwdin's projections of the states", "program": "our DFT code", "known_error": "In our tests on 61 crystals, our DFT code and VASP agreed within 0.05 eV on a centre and 1 point on a share nine times in ten, but another choice of orbitals often changes a share by 10 to 60% of itself, and typically moves a centre by 0.1 eV, or by 0.3 for an early metal's d and 0.7 for a metal's p."}, "notes": ["Our DFT code projects the states on free atoms' orbitals, made orthogonal by Löwdin's method, and our own script averages over energy, so counts and shares are approximate.", "A shell's centre is the mean energy of the middle 80% of its filled states, over all its element's atoms, and its marks are the means around their 10% and 90% points. Its count includes its share of the bonds, so a formally empty shell has one too.", "Energies are from the Fermi level, and states are counted down to −12 eV, or −17 for Tl 6s and Tl 6p. A shell may have gaps between its marks, so its centre is a mean and needn't be a level. Weight in a distant band can pull a mark far out, and the centre too.", "Densities of states are of both spins, and are converged to about 5%, except beside narrow peaks and in dips. Those at the Fermi level are averaged over about 0.1 eV, so beside a steep edge they take in its tail.", "The rest of the states lies in shells that aren't named, such as most elements' outer s, or in no orbital, as between the atoms. Most metals' empty p shells aren't projected on, so their neighbours' counts and shares take in part of that weight.", "These states are calculated without spin–orbit coupling, which would split Tl 6p."], "values": {"filled_shells": {"Pd 4d": {"electrons_per_atom": 9.4, "centre_eV": -2.33, "lower_mark_eV": -4.0, "upper_mark_eV": -0.7}, "Tl 6s": {"electrons_per_atom": 1.3, "centre_eV": -7.01, "lower_mark_eV": -8.4, "upper_mark_eV": -1.3}, "Tl 6p": {"electrons_per_atom": 1.8, "centre_eV": -3.45, "lower_mark_eV": -5.3, "upper_mark_eV": -1.1}}, "states_at_the_fermi_level_per_eV_per_atom": 0.2, "mean_states_per_eV_per_atom_in_ranges_from_the_fermi_level": {"−1.5 to 0 eV": 1.58, "−0.3 to 0 eV": 0.76, "0 to 0.3 eV": 0.13, "0 to 1.5 eV": 0.3}, "shares_at_the_fermi_level_percent": {"Pd 4d": 69, "Tl 6p": 13, "Tl 6s": 8, "the rest": 11}, "states_at_the_fermi_level_per_eV_per_atom_of_its_element": {"Pd 4d": 0.18, "Tl 6s": 0.063, "Tl 6p": 0.1}}, "structure": {"cell": {"a": 4.137, "c": 15.452}, "sites": [["Pd", "4c", 0, 0.5, 0], ["Pd", "4d", 0, 0.5, 0.25], ["Pd", "4e", 0, 0, 0.1257], ["Tl", "4e", 0, 0, 0.3746]], "relaxed_in": "r²SCAN", "starting_structure": "a calculated one from the Materials Project"}, "ground_state": {"method": "r²SCAN", "program": "our DFT code", "energy_above_hull_meV_per_atom": 0, "magnetic_order": "none"}, "notes_on_the_results": {"notes": ["Within 1.5 eV of the Fermi level the density of states, per eV and atom and averaged over about 0.1 eV, is highest (2.83) at −1.45 eV. It stays above half of that from −2.12 to −0.73 eV, which reaches beyond those 1.5 eV. Within 1.5 eV of the Fermi level it is lowest (0.12) at +0.15 eV."]}, "run_times": {"this_property": ["Our DFT code, r²SCAN single point with density of states (8 atoms, 9×9×9 k-mesh, 17×17×17 k-mesh for the density of states): 27 s on 16 vCPUs (Intel Xeon)."]}}